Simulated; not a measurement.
{"formula": "Zr2Cu2P3", "space_group": "C2/m", "property": "Bader charges", "method": {"name": "r²SCAN, with Bader's analysis of the density", "program": "our DFT code", "known_error": "In our tests on over 100 crystals, our DFT code's and VASP's mean charges of an element differed by 0.01 e in the median, and by about 0.3 e at most, in perchlorates, where our DFT code's match a calculation with all the electrons."}, "notes": ["Sites are numbered by element in the order of the structure's list, and are given only where an element's atoms differ by 0.05 e or more.", "A Bader charge is not an oxidation state: in a salt it's usually smaller, and in an alloy it also counts how the atoms share the space.", "Our own script averages the atoms' charges, and gives any maximum of the density on a bond between two like atoms of a non-metal or metalloid to those atoms.", "Electrons between the atoms, as in an electride, count as an atom's unless the density has a maximum there."], "structure": {"cell": {"a": 13.503, "b": 3.671, "c": 10.567, "beta": 121.83}, "sites": [["Zr", "4i", 0.0961, 0, 0.4529], ["Zr", "4i", 0.2383, 0, 0.8427], ["Cu", "4i", 0.0917, 0, 0.1702], ["Cu", "4i", 0.4533, 0, 0.1818], ["P", "4i", 0.1149, 0, 0.9724], ["P", "4i", 0.3313, 0, 0.6735], ["P", "4i", 0.4029, 0, 0.3569]], "relaxed_in": "r²SCAN", "starting_structure": "a calculated one from the Alexandria database"}, "values": {"mean_charges_e": {"Zr": 1.72, "Cu": 0.18, "P": -1.26}, "charges_of_unlike_sites_e": {"Zr1": 1.68, "Zr2": 1.76, "P1": -1.16, "P2": -1.22, "P3": -1.41}, "mean_basin_volumes_Å3": {"Zr": 13.5, "Cu": 12.0, "P": 20.1}}, "ground_state": {"method": "r²SCAN", "program": "our DFT code", "energy_above_hull_meV_per_atom": 79, "magnetic_order": "none"}, "run_times": {"this_property": ["Our DFT code, r²SCAN single point with Bader charges (14 atoms, 450 k-points): 23 s on 16 vCPUs (AMD EPYC)."]}}